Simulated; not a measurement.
{"formula": "KTh2(PO4)3", "space_group": "C2/c", "property": "band gap under pressure", "method": {"name": "r²SCAN, from cells of slightly less and more volume with the shape and atoms relaxed, at 0 K", "program": "dft", "known_error": "In our tests of r²SCAN on nine mostly stiff crystals without moments, the gap's dE/d ln V was on average 1.0 eV from the measured one and its dE/dP 7 meV per GPa, though a soft crystal's error per GPa can be many times that."}, "notes": ["The slopes leave out spin–orbit coupling, which can change them.", "The remaining notes are on the crystal's structure and ground state.", "The gap in r²SCAN is typically 20 to 30% too narrow, by our tests."], "structure": {"cell": {"a": 17.691, "b": 6.862, "c": 8.155, "beta": 101.89}, "sites": [["K", "4e", 0, 0.0993, 0.25], ["Th", "8f", 0.1538, 0.4071, 0.0341], ["P", "4e", 0, 0.5995, 0.25], ["P", "8f", 0.1903, 0.0882, 0.6847], ["O", "8f", 0.0256, 0.2787, 0.9093], ["O", "8f", 0.0714, 0.4697, 0.2457], ["O", "8f", 0.1419, 0.0967, 0.1569], ["O", "8f", 0.154, 0.2534, 0.5713], ["O", "8f", 0.2027, 0.151, 0.8723], ["O", "8f", 0.2249, 0.4523, 0.3296]], "relaxed_in": "r²SCAN", "starting_structure": "a measured one from the Crystallography Open Database"}, "values": {"gap_slope_with_pressure_meV_per_GPa": 43.5, "gap_slope_with_log_volume_eV": -3.99, "least_direct_gap_slope_with_log_volume_eV": -4.15, "hydrostatic_bulk_modulus_GPa": 91.8}, "ground_state": {"method": "r²SCAN", "program": "dft", "energy_above_hull_meV_per_atom": 0, "band_gap_eV": 5.34, "band_gap_with_spin_orbit_eV": 5.34, "magnetic_order": "none"}, "notes_on_the_results": {"notes": ["With 2% less and more volume (steps of 0.02 in ln V), and the shape and atoms relaxed, the pressure changes by +1.94 and −1.73 GPa, which is a bulk modulus of 91.8 GPa. Each 1% of volume changes a by 0.36%, b by 0.22% and c by 0.43%, and the angles too.", "The r²SCAN gap changes by +81 meV when squeezed and by −79 meV when stretched, so dE/d ln V is −3.99 eV and dE/dP is 43.5 meV per GPa.", "The least direct gap changes by +84 meV when squeezed and by −82 meV when stretched, so its dE/d ln V is −4.15 eV and its dE/dP is 45.2 meV per GPa."]}, "run_times": {"this_property": ["r²SCAN relaxation in a fixed cell, 7 runs (36 atoms, 100 k-points): from 27 s (2 steps) to 58 s (6 steps) on 16 vCPUs (AMD EPYC), summing to 5.0 min.", "r²SCAN single point with band energies, 3 runs (36 atoms, 30 k-points, bands at 33 k-points): 18 to 20 s each on 16 vCPUs (AMD EPYC), summing to 57 s.", "Together these used 96 vCPU-minutes."]}}